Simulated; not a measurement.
{"formula": "La2AgZn2", "space_group": "P4/mbm", "property": "electric field gradients and quadrupole couplings", "method": {"name": "r²SCAN", "program": "dft", "known_error": "In our tests on 74 crystals, 83 quadrupole couplings of various elements lay typically 10% from the measured ones, and within 25% four times in five, though small ones can be far off."}, "notes": ["The gradients are for atoms at rest. Vzz is the tensor's principal value of largest size. A coupling is the size of eQVzz/h, for the isotope's tabulated quadrupole moment Q (Stone, IAEA, INDC(NDS)-0833, 2021)."], "caution": "Some of these results are doubtful; see the notes after them.", "structure": {"cell": {"a": 7.207, "c": 4.698}, "sites": [["La", "4g", 0.1622, 0.6622, 0], ["Ag", "2b", 0, 0, 0.5], ["Zn", "4h", 0.3667, 0.8667, 0.5]], "relaxed_in": "r²SCAN", "starting_structure": "a calculated one from the Alexandria database"}, "values": {"sites": {"La": {"Vzz_1e21_V_per_m2": -12.9, "asymmetry": 0.77, "Vzz_axis": "along c", "isotope": "139La", "quadrupole_coupling_size_MHz": 64.3, "highest_NQR_line_MHz": 12.9}, "Ag": {"Vzz_1e21_V_per_m2": 7.87, "asymmetry": 0.0}, "Zn": {"Vzz_1e21_V_per_m2": -0.71, "asymmetry": 0.33, "isotope": "67Zn", "quadrupole_coupling_size_MHz": 2.1, "highest_NQR_line_MHz": 0.617}}}, "ground_state": {"method": "r²SCAN", "program": "dft", "energy_above_hull_meV_per_atom": 72, "magnetic_order": "none"}, "notes_on_the_results": {"notes": ["At Ag and Zn, a coarser mesh of k-points may change the gradient by up to a quarter, or by 0.04 × 10²¹ V/m² where it is small."]}, "run_times": {"this_property": ["r²SCAN single point with electric field gradients, 2 runs (10 atoms): 18 s (784 k-points) and 19 s (1,536 k-points) on 16 vCPUs."]}}